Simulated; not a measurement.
{"formula": "ScHfFeCu", "space_group": "P4mm", "property": "magnetic ordering temperature, exchange couplings and magnons", "method": {"name": "r²SCAN linear response, with a classical Monte Carlo", "program": "The DFT code and UppASD 6.0.2"}, "notes": ["The spins are turned slightly, with all the electrons free to relax, and the energy is mapped on E = −Σ J e·e over pairs of unit vectors, so a positive J favours parallel spins.", "The Curie–Weiss temperature is much rougher than an ordering temperature, and can have the wrong sign where couplings compete.", "A coupling's neighbours are the number of such pairs that an atom of its first site has, on average.", "The values leave out spin–orbit coupling.", "The remaining notes are on the crystal's structure and ground state.", "r²SCAN puts the magnetic metals Cr, Fe and Co too low in energy beside many of their compounds, so one that has been made can seem unstable, most of all where that element is among its competing phases.", "r²SCAN can give a metal moments that are too large, or that the real one lacks, and can choose the wrong order."], "caution": "Some of these results are doubtful; see the notes after them.", "structure": {"cell": {"a": 3.201, "c": 6.388}, "sites": [["Sc", "1a", 0, 0, 0], ["Hf", "1a", 0, 0, 0.4751], ["Fe", "1b", 0.5, 0.5, 0.2556], ["Cu", "1b", 0.5, 0.5, 0.7323]], "relaxed_in": "r²SCAN", "starting_structure": "a calculated one from the Alexandria database"}, "values": {"curie_temperature_K": 368, "mean_field_temperature_K": 518, "curie_weiss_temperature_K": 518, "model_keeps_the_order": true, "magnon_bandwidth_meV": 357, "mean_spins_by_hirshfeld_partitioning_μB": {"Fe": 1.31}, "chief_couplings": [{"pair": "Fe–Fe", "distance_Å": 3.2, "neighbours": 4, "J_meV": 24.8}, {"pair": "Fe–Fe", "distance_Å": 4.53, "neighbours": 4, "J_meV": -0.9}, {"pair": "Fe–Fe", "distance_Å": 6.4, "neighbours": 2, "J_meV": 9.0}, {"pair": "Fe–Fe", "distance_Å": 6.4, "neighbours": 4, "J_meV": 5.6}, {"pair": "Fe–Fe", "distance_Å": 9.05, "neighbours": 12, "J_meV": -0.5}]}, "ground_state": {"method": "r²SCAN", "program": "dft", "energy_above_hull_meV_per_atom": 103, "magnetic_order": "ferromagnetic"}, "notes_on_the_results": {"notes": ["In this calculation it is a metal. The moments on Sc (0.29 μB) and Hf (0.33 μB) count as induced, and not as spins. Induced moments are by Hirshfeld's partitioning. The spins of Fe are given the atoms' own moments, by Hirshfeld's partitioning, since the DFT code's figure for the moment that turns with each is much smaller, or of the other sign. The magnons depend on that choice, and are rough.", "All of one atom's couplings add up to: Fe +134 meV. The model fades them out between 12 and 24 Å, and each sum is of the faded ones, though the chief couplings are given whole.", "In the model this order is stable against every small turn, so no spiral, canting or other order lies lower.", "The magnons are from linear spin-wave theory without anisotropy, and the stiffness D of ħω = Dq² is 950 meV Å², the geometric mean of three principal values that run from 540 to 1300. That is an exchange stiffness A of 3.9 pJ/m. The stiffness is for the crystal's own net moment, which is 0.51 times the sum of the model's spins. But the long waves depend too much on distant couplings for that to be given as a value. The higher magnons would be broadened by the electrons' spin flips.", "The response is on a k-mesh of 1,800 points, with a smearing of 0.1 eV.", "A metal's distant couplings converge slowly. In our test on 142 metals of up to 16 atoms, by the force theorem, a k-mesh 1.5 times as fine, with the couplings faded out by 36 Å, changed the mean-field temperature by a median 1%. It changed those stiffnesses and magnon speeds that we would give as values by a median 3%, and one in ten by over 14%, and it reversed the order's stability against small turns in 9 of the metals."]}, "run_times": {"this_property": ["r²SCAN single point (4 atoms, 216 k-points, spin-polarised, light settings): 11 s on 4 vCPUs (AMD EPYC).", "r²SCAN single point with exchange couplings (4 atoms, 1,800 k-points, spin-polarised): 10 min on 4 vCPUs (Intel Xeon).", "UppASD, classical Heisenberg Monte Carlo temperature scan with the model's ground state and spin waves (1 spin and 455 couplings per cell, supercells of some thousands of spins): 8.2 min on 2 vCPUs (AMD EPYC).", "Together these used 58 vCPU-minutes."]}}